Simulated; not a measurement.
{"stack_from_the_bottom_up": "Rh(111) | RhAl(110)", "subject": "The electrical resistance and the adhesion of a clean, sharp join of two conductors, as at the floor of a via in a chip's wiring.", "series": ["Sharp joins with Rh(111) (what changes is the other conductor, and with it the match of the lattices)", "Sharp joins with RhAl(110) (what changes is the other conductor, and with it the match of the lattices)"], "method": {"structure": "Plane-wave PAW r²SCAN in our DFT code, at 0 K, with a smooth cutoff centred on 450 eV and no spin–orbit coupling. The slab has 100 atoms and 63 Å², with vacuum beyond it and a dipole correction. Its crystals share one plane lattice, at which each bulk was relaxed along the normal. Each lead's outer planes keep that bulk's spacing, and the upper ones move as one block. The rest was relaxed with 14 k-points in the plane and 0.2 eV of Gaussian smearing, without spin.", "search": "The learned potentials PET-MAD-XS and PET-MAD proposed forms, in 360 relaxations and short anneals. Those varied each crystal's translation and twin, and the number of each lead's atoms at its face (by whole formula units), which come from or go to its bulk. 2 of 2 independent searches ended within 0.01 J/m² of PET-MAD's lowest. r²SCAN relaxed 2 forms, and the lowest that kept both leads' crystals whole is given. The faces, their terminations and orientation, and the repeat were chosen, and not searched. The interfaces were kept sharp, so mixing and reaction weren't tried.", "resistance": "Landauer transmission at zero bias between two semi-infinite perfect crystals, from plane-wave PAW DFT in our DFT code, in r²SCAN, PBEsol and LAK (the meta-GGA of Lebeda, Aschebrock and Kümmel), all on one structure. The junction's potential comes from a slab of 200 atoms, with about 15 Å or more of each crystal, k-points that span 38 Å or more, a Gaussian smearing of 0.1 eV and no search for lower electronic states. Each crystal's potential comes from a bulk run of its own. The plane waves fade out smoothly around 450 eV in r²SCAN, 360 eV in PBEsol and 570 eV in LAK. The conductance per area, G, is averaged over the electrons' energies at 300 K, with the atoms at rest, and is summed over 74 inequivalent k-points in r²SCAN, on a fixed mesh of 18×8. With G₁ and G₂ the perfect crystals' ballistic conductances, the specific resistance is 1/G − (1/G₁ + 1/G₂)/2, a formula that takes the arriving electrons' directions to be randomised. 1 fΩ m² is 10⁻¹⁵ Ω m².", "adhesion": "The work of adhesion parts two materials. A bare lead is left with a perfect, pure face, for which any atoms come from or go to its bulk. Each half keeps the stack's plane lattice, and was shaken and relaxed by r²SCAN, with no search for reconstructions. The energies are single points with 28 k-points and 0.15 eV of smearing, extrapolated to none, each with a search for lower electronic states, which tries other magnetic orders in r²SCAN only. PBEsol and RPBE use r²SCAN's structures, scaled evenly to their own mean volume of the two leads."}, "checks_and_errors": {"resistance": "This method missed its lab check. On sharp joins of 27 pairs of elemental metals, the main method differed from the resistances measured in cold, mostly sputtered multilayers by a factor of 1.8 on average, with 16 too high, and several off by over threefold. A magnet counted by a quarter of the sum of its two spins' resistances. Without the 4 pairs that mix most in those samples the mean factor was 1.6. Where two pairs' measurements differ by over 75%, it ordered them rightly 83% of the time. Through a layer of h-BN it was many orders of magnitude under the one measurement, whose transferred sheet may not have been in clean contact. We found no usable measurement for a conducting liner, a residue or a compound's join. As a second code, SIESTA with TBtrans repeated 88 of our smaller junctions in PBEsol, on the same structures and by the same formula. Of those, 53 had a liner or residue, and 81 were drawn at random. It gave no result on 2 more. It hadn't finished 2 more. Our DFT code's whole resistance differed from SIESTA's by a median 1.9%, and by at most 17%.", "adhesion": "Works of adhesion missed our lab check, on 12 similar pairs, nearly all with Cu. Clean cells at 0 K differed from the measurements, most of which were made hot, by 99% of their size on average (10 too high).", "our_tests_of_these_stacks": "In 12 stacks, longer leads with refined k-points moved the resistance by under 4%, but by 9% through graphene. In eight, denser k-points moved the work by under 1%. Relaxing 4 Å more of each lead moved the work by up to 3%, and the resistance by up to 4% in six joins and by 5, 9 and 21% through three crystalline films. In 12 joins drawn at random, a search of twice the effort from another seed found a form over 0.01 J/m² lower once, by 0.02 J/m². Another orientation can change both values far more. ", "limits": "A real join is often rough, mixed or contaminated. A small repeat has no widely spaced misfit dislocations, and fixes the crystals' orientation and strain."}, "layers_in_r²SCAN": {"lower Rh": {"crystal": "fcc", "surface_cells": 10, "principal_strains_in_the_plane_percent": [2.4, -2.2], "strain_along_the_normal_percent": -0.1}, "upper RhAl": {"crystal": "CsCl type", "surface_cells": 5, "principal_strains_in_the_plane_percent": [2.3, -2.3], "strain_along_the_normal_percent": 0.0, "least_angle_between_its_closest_rows_and_those_of_the_crystal_below_deg": 0}, "atoms_added_to_the_lower_and_the_upper_lead's_perfect_face": [0, 0]}, "resistance": {"by_method": {"r²SCAN": {"specific_resistance_fOhm_m2": 2.29, "conductance_per_fOhm_m2": 0.2664, "perfect_crystal's_ballistic_conductance_per_fOhm_m2": {"lower Rh": 2.21, "upper RhAl": 0.405}, "percent_of_channels_reflected": {"lower Rh": 88.0, "upper RhAl": 34.3}, "percent_that_must_reflect_for_want_of_a_channel_at_the_same_wavevector_of_this_cell": {"lower Rh": 82.0, "upper RhAl": 0.0}, "change_in_the_resistance_on_every_other_k_point_percent": 2.0}, "PBEsol": {"specific_resistance_fOhm_m2": 2.25, "conductance_per_fOhm_m2": 0.2719, "perfect_crystal's_ballistic_conductance_per_fOhm_m2": {"lower Rh": 2.2, "upper RhAl": 0.416}, "percent_of_channels_reflected": {"lower Rh": 87.6, "upper RhAl": 34.7}, "percent_that_must_reflect_for_want_of_a_channel_at_the_same_wavevector_of_this_cell": {"lower Rh": 81.0, "upper RhAl": 0.0}, "change_in_the_resistance_on_every_other_k_point_percent": -0.5}, "LAK": {"specific_resistance_fOhm_m2": 2.4, "conductance_per_fOhm_m2": 0.2556, "perfect_crystal's_ballistic_conductance_per_fOhm_m2": {"lower Rh": 2.24, "upper RhAl": 0.389}, "percent_of_channels_reflected": {"lower Rh": 88.6, "upper RhAl": 34.3}, "percent_that_must_reflect_for_want_of_a_channel_at_the_same_wavevector_of_this_cell": {"lower Rh": 83.0, "upper RhAl": 0.0}, "change_in_the_resistance_on_every_other_k_point_percent": 4.7}}, "range_across_methods_as_percent_of_their_mean": 6.6, "what_it_adds_to_a_via_of_10_by_10_nm_in_r²SCAN_ohm": 22.9, "specific_resistance_if_the_join_scattered_every_electron_at_random_from_r²SCAN's_leads_fOhm_m2": 1.46}, "adhesion": {"lower Rh | upper RhAl": {"work_of_adhesion_J_m2": {"r²SCAN": 3.86, "PBEsol": 4.12, "RPBE": 3.17}, "work_functions_of_the_parted_faces_in_r²SCAN_eV": {"lower half": 5.13, "upper half": 4.91}}}, "with_copper_for_comparison": {"Cu(111) | Rh(111)": {"specific_resistance_fOhm_m2": {"r²SCAN": 0.422, "PBEsol": 0.427, "LAK": 0.418}, "work_of_adhesion_J_m2": {"r²SCAN": 3.27, "PBEsol": 3.48, "RPBE": 2.46}}}, "bonds_and_charges_in_r²SCAN": {"lower Rh | upper RhAl": {"spacing_of_the_two_first_layers_A": 2.22, "their_ranges_of_heights_A": [0.24, 0.2], "pairs_of_the_two_materials": {"Rh-Al": {"shortest_A": 2.5, "within_3.16_A": {"per_nm2": 23.9, "mean_A": 2.68}}, "Rh-Rh": {"shortest_A": 2.66, "within_3.41_A": {"per_nm2": 27.1, "mean_A": 2.87}}}, "atoms_at_the_interface": {"lower Rh": {"Rh": {"atoms": 10, "mean_bader_charge_e": -0.31, "mean_hirshfeld_moment_muB": 0.0}}, "upper RhAl": {"Rh": {"atoms": 5, "mean_bader_charge_e": -1.68, "mean_hirshfeld_moment_muB": 0.01}, "Al": {"atoms": 5, "mean_bader_charge_e": 2.09, "mean_hirshfeld_moment_muB": 0.0}}}}, "the leads' deeper relaxed planes": {"lower Rh": {"Rh": {"atoms": 20, "mean_bader_charge_e": 0.0, "mean_hirshfeld_moment_muB": -0.05}}, "upper RhAl": {"Rh": {"atoms": 10, "mean_bader_charge_e": -2.05, "mean_hirshfeld_moment_muB": 0.0}, "Al": {"atoms": 10, "mean_bader_charge_e": 2.15, "mean_hirshfeld_moment_muB": 0.0}}}, "net_bader_charge_e_per_nm2": {"lower Rh": -4.9, "upper RhAl": 4.9}}, "notes": ["r²SCAN found moments of up to 0.4 μB in the stack and 0.5 μB in the lower half, counting the slab's far faces. The other methods' single points lost them, so those moments may be an artefact of r²SCAN."], "structure": {"about": "The relaxed slab. Its first 20 atoms and its next 20 are perfect crystal, which the lower and the upper lead continue.", "cell_A": [[5.2669, 0.0, 0.0], [-1.5317, 11.8984, 0.0], [0.0, 0.0, 33.0]], "atoms_A": [["Rh", -0.021, 3.262, 8.693], ["Rh", 3.886, 5.642, 8.693], ["Rh", 2.526, 8.021, 8.693], ["Rh", 1.167, 10.401, 8.693], ["Rh", 1.339, 0.882, 8.693], ["Rh", 2.612, 3.262, 8.693], ["Rh", 1.253, 5.642, 8.693], ["Rh", -0.107, 8.021, 8.693], ["Rh", 3.8, 10.401, 8.693], ["Rh", 3.972, 0.882, 8.693], ["Rh", 3.924, 4.078, 6.5], ["Rh", 2.564, 6.457, 6.5], ["Rh", 1.204, 8.837, 6.5], ["Rh", -0.155, 11.217, 6.5], ["Rh", 0.016, 1.698, 6.5], ["Rh", 1.29, 4.078, 6.5], ["Rh", -0.069, 6.457, 6.5], ["Rh", 3.838, 8.837, 6.5], ["Rh", 2.478, 11.217, 6.5], ["Rh", 2.65, 1.698, 6.5], ["Rh", 0.584, 5.585, 23.796], ["Rh", 2.385, 7.965, 23.796], ["Rh", -1.082, 10.345, 23.796], ["Rh", 2.25, 0.826, 23.796], ["Rh", 4.051, 3.206, 23.796], ["Al", -0.249, 7.965, 23.796], ["Al", 1.551, 10.345, 23.796], ["Al", 4.884, 0.826, 23.796], ["Al", 1.417, 3.206, 23.796], ["Al", 3.218, 5.585, 23.796], ["Rh", 4.118, 6.775, 25.902], ["Rh", 0.651, 9.155, 25.902], ["Rh", 2.452, 11.535, 25.902], ["Rh", 0.517, 2.016, 25.902], ["Rh", 2.317, 4.396, 25.902], ["Al", 3.285, 9.155, 25.902], ["Al", -0.182, 11.535, 25.902], ["Al", 3.15, 2.016, 25.902], ["Al", -0.316, 4.396, 25.902], ["Al", 1.484, 6.775, 25.902], ["Rh", 3.976, 0.857, 15.211], ["Rh", 2.586, 3.217, 15.191], ["Rh", 1.2, 5.539, 15.289], ["Rh", -0.15, 7.933, 15.239], ["Rh", 3.788, 10.406, 15.35], ["Rh", 1.341, 0.884, 15.221], ["Rh", -0.062, 3.191, 15.194], ["Rh", 3.84, 5.547, 15.236], ["Rh", 2.474, 7.966, 15.429], ["Rh", 1.171, 10.386, 15.233], ["Rh", 2.636, 1.626, 13.029], ["Rh", 1.248, 4.005, 13.02], ["Rh", -0.109, 6.383, 13.081], ["Rh", 3.813, 8.772, 13.105], ["Rh", 2.462, 11.138, 13.052], ["Rh", -0.005, 1.614, 13.01], ["Rh", 3.886, 4.006, 13.033], ["Rh", 2.523, 6.399, 13.078], ["Rh", 1.181, 8.763, 13.104], ["Rh", -0.169, 11.145, 13.072], ["Rh", 1.305, 2.441, 10.843], ["Rh", -0.071, 4.835, 10.862], ["Rh", 3.834, 7.208, 10.87], ["Rh", 2.493, 9.577, 10.882], ["Rh", 2.669, 0.055, 10.85], ["Rh", 3.936, 2.445, 10.843], ["Rh", 2.562, 4.831, 10.853], ["Rh", 1.205, 7.211, 10.884], ["Rh", -0.147, 9.577, 10.87], ["Rh", 0.039, 0.052, 10.858], ["Rh", 0.521, 2.01, 17.538], ["Rh", 2.315, 4.429, 17.543], ["Rh", 4.071, 6.814, 17.57], ["Rh", 0.678, 9.136, 17.569], ["Rh", 2.47, 11.495, 17.561], ["Al", -0.31, 4.429, 17.382], ["Al", 1.443, 6.781, 17.445], ["Al", 3.315, 9.158, 17.468], ["Al", -0.166, 11.502, 17.381], ["Al", 3.144, 2.002, 17.373], ["Rh", 4.051, 3.208, 19.586], ["Rh", 0.577, 5.589, 19.613], ["Rh", 2.381, 7.967, 19.648], ["Rh", -1.073, 10.343, 19.626], ["Rh", 2.25, 0.821, 19.592], ["Al", 3.214, 5.582, 19.585], ["Al", -0.25, 7.965, 19.605], ["Al", 1.553, 10.347, 19.598], ["Al", 4.883, 0.829, 19.56], ["Al", 1.419, 3.205, 19.549], ["Rh", 2.313, 4.392, 21.695], ["Rh", 4.116, 6.771, 21.71], ["Rh", 0.652, 9.157, 21.714], ["Rh", 2.457, 11.539, 21.701], ["Rh", 0.518, 2.017, 21.69], ["Al", 1.479, 6.771, 21.702], ["Al", 3.288, 9.157, 21.704], ["Al", -0.175, 11.541, 21.693], ["Al", 3.151, 2.017, 21.677], ["Al", -0.322, 4.39, 21.687]]}, "run_times": ["r²SCAN relaxation of a bulk crystal, in our DFT code (1 atoms): 4 s on 8 vCPUs (AMD EPYC).", "r²SCAN relaxation of a bulk crystal, in our DFT code (2 atoms): 11 s on 16 vCPUs (Intel Xeon).", "r²SCAN relaxation of the bulk crystals on their common plane lattice, in our DFT code (1 atoms): 82 s on 16 vCPUs (AMD EPYC).", "search for the stack's forms with the learned potentials PET-MAD-XS and PET-MAD, 2 runs (100 atoms): 215 to 262 s each on 16 vCPUs (AMD EPYC).", "r²SCAN relaxation of the stack, in our DFT code, 2 runs (100 atoms): 150 to 215 s each on 16 vCPUs (AMD EPYC).", "r²SCAN single point, in our DFT code, 3 runs (50 to 100 atoms): 816 to 3,137 s each on 16 vCPUs (Intel Xeon).", "r²SCAN relaxation of one of the parted halves, in our DFT code, 2 runs (50 atoms): 92 to 142 s each on 16 vCPUs (Intel Xeon).", "PBEsol relaxation of a bulk crystal, in our DFT code (1 atoms): 9 s on 8 vCPUs (AMD EPYC).", "PBEsol relaxation of a bulk crystal, in our DFT code (2 atoms): 8 s on 16 vCPUs (AMD EPYC).", "PBEsol single point, in our DFT code, 2 runs (50 atoms): 138 to 190 s each on 16 vCPUs (AMD EPYC, Intel Xeon).", "RPBE relaxation of a bulk crystal, in our DFT code (1 atoms): 6 s on 8 vCPUs (AMD EPYC).", "RPBE relaxation of a bulk crystal, in our DFT code (2 atoms): 9 s on 16 vCPUs (AMD EPYC).", "RPBE single point, in our DFT code, 2 runs (50 atoms): 123 to 326 s each on 16 vCPUs (AMD EPYC, Intel Xeon).", "PBEsol single point, in our DFT code (100 atoms): 23 s on one H100.", "RPBE single point, in our DFT code (100 atoms): 22 s on one H100.", "r²SCAN transmission in our DFT code (200 atoms): 84 s on one H100.", "PBEsol transmission in our DFT code (200 atoms): 75 s on one H100.", "LAK transmission in our DFT code (200 atoms): 106 s on one H100."]}